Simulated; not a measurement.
{"formula": "Li2CrO4", "space_group": "R-3", "property": "band gap", "method": {"name": "HSE06, without phonons or spin–orbit coupling, but for the values that name the coupling", "program": "dft", "known_error": "We have no test on chromates, and in our tests on 35 oxides of other early transition metals with wide gaps, HSE06 lay 1.0 eV above the measured edge of absorption on average."}, "notes": ["The chromate ion also absorbs light below this gap, by an excitation within the ion, so the gap is no edge of absorption.", "HSE06's band edges were sought on its k-mesh, at points where the ground state's bands lie at or near their edges, and where its own levels pointed to a narrower gap. So a place that symmetry doesn't fix is usually taken from those bands, and is only rough.", "Coordinates of k are in the reciprocal axes of the conventional cell."], "structure": {"cell": {"a": 13.947, "c": 9.311}, "sites": [["Li", "18f", 0.0164, 0.2086, 0.0853], ["Li", "18f", 0.0183, 0.2127, 0.4173], ["Cr", "18f", 0.0135, 0.2104, 0.7503], ["O", "18f", 0.0044, 0.3231, 0.751], ["O", "18f", 0.0767, 0.2056, 0.8963], ["O", "18f", 0.0806, 0.2088, 0.6062], ["O", "18f", 0.1035, 0.216, 0.2516]], "relaxed_in": "r²SCAN", "starting_structure": "a measured one from the Crystallography Open Database"}, "values": {"band_gap_eV": 4.4, "gap_type": "indirect, but nearly direct", "valence_top_at": "near k = (0, 0, 0.37)", "conduction_bottom_at": "zone-boundary point k = (0.5, 0, 0.5)", "least_direct_gap_eV": 4.43, "least_direct_gap_at": "near k = (0.18, 0.1, 0.43)", "band_gap_with_spin_orbit_eV": 4.4}, "ground_state": {"method": "r²SCAN", "program": "dft", "energy_above_hull_meV_per_atom": 0, "band_gap_eV": 3.22, "magnetic_order": "none"}, "notes_on_the_results": {"notes": ["At their nearest, the two edges' k-points lie 0.28 Å⁻¹ apart.", "Spin–orbit coupling doesn't change the gap in r²SCAN on this structure, and so is taken not to change HSE06's."]}, "run_times": {"this_property": ["HSE06 single point with band energies (42 atoms, 3×3×3 k-mesh, bands at 5 k-points): 58 s on 16 vCPUs (AMD EPYC).", "r²SCAN+SOC single point with band energies (42 atoms, 3×3×3 k-mesh, with a search for the band edges over many further k-points): 19 s on 16 vCPUs (AMD EPYC).", "Together these used 21 vCPU-minutes.", "Of these, the runs added for a study of the band edges with spin–orbit coupling (methods run: r²SCAN+SOC) used 5.1 vCPU-minutes.", "A calculation may also rest on runs that weren't added for it."]}}